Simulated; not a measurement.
{"formula": "MgVO3", "space_group": "Cmcm", "property": "core-level binding energy in X-ray photoemission", "of": {"line": "Mg 2p3/2"}, "method": {"name": "HSE06 without the valence electrons' spin–orbit coupling, with a core electron taken out of one atom in a supercell of 80 atoms, and the valence electrons relaxed (ΔSCF)", "program": "dft", "known_error": "In our tests without moments, this calculation in HSE06 missed 25 measured lines of B to Ti by 0.45 eV on average, mostly on the low side."}, "notes": ["The spins were started in the crystal's antiferromagnetic order, but without its U.", "Counted from the valence band's top, an energy tells as much of that top as of the atom's charge, and a spectrum that is counted from the Fermi level would lie higher.", "The energies are the calculation's own, with no measured line to set their scale. In the supercell, the DFT code's search for a lower state of the electrons was off. Satellites, vibrations and surfaces are left out.", "The remaining notes are on the crystal's structure and ground state.", "r²SCAN+U can choose the wrong magnetic order, or give one to a crystal that really has none.", "A U can give moments to a compound with one d electron that really has none, as it does the metal SrVO₃, and VO₂, whose ions really pair."], "caution": "The crystal's structure or ground state is in some doubt; see the notes after the results.", "values": {"binding_energy_from_the_valence_band_top_eV": 48.22, "counted_from": "the valence band's top"}, "structure": {"cell": {"a": 5.258, "b": 10.104, "c": 5.229}, "sites": [["Mg", "4c", 0, 0.0743, 0.25], ["V", "4c", 0, 0.4294, 0.25], ["O", "4c", 0, 0.2663, 0.25], ["O", "8e", 0.2623, 0, 0]], "relaxed_in": "r²SCAN+U (U = 1 eV on V)", "starting_structure": "a measured one from the Crystallography Open Database"}, "ground_state": {"method": "r²SCAN+U", "program": "dft", "energy_above_hull_meV_per_atom": 0, "magnetic_order": "antiferromagnetic", "kind_of_order_is_decided_in_this_method": false}, "notes_on_the_results": {"notes": ["The same calculation in plain r²SCAN gives 51.17 eV. Part of that difference is the core's own, and alike in all of the element's crystals.", "The hole leaves the supercell charged. The DFT code adds 0.60 eV for its periodic images, with the electrons' permittivity of 3.0 to 3.7 that it gives in PBEsol+U.", "The remaining notes are on the crystal's structure and ground state.", "The crystal's relaxation began in space group Cmc2_1 with 10 atoms in the primitive cell, and ended within 0.03 Å of the higher symmetry of space group Cmcm.", "The magnetic order is undecided, since the lowest states are too close to rank with confidence.", "The gap depends on the order: in r²SCAN+U and on the same k-points, another state, with a net moment of 1.0 μB per formula unit, has a gap that is 0.14 eV narrower."]}, "run_times": {"this_property": ["HSE06 single point (20 atoms, 20 k-points, spin-polarised): 3.2 min on 16 vCPUs (AMD EPYC).", "PBEsol+U DFPT permittivity and Born charges with their ground state (20 atoms, 64 k-points, 64-point k-mesh for the field's response in a reduced basis, spin-polarised): 2.9 min on 16 vCPUs (AMD EPYC).", "pydefect, image-charge correction: 2 s on 4 vCPUs (AMD EPYC).", "HSE06 ΔSCF core-level binding energy from a ground state and a core-hole run (80 atoms, 5 k-points, spin-polarised): 36 min on 32 vCPUs (AMD EPYC).", "r²SCAN+U single point (20 atoms, 20 k-points, spin-polarised): 16 s on 4 vCPUs (AMD EPYC).", "r²SCAN single point (20 atoms, 20 k-points, spin-polarised): 33 s on 4 vCPUs (AMD EPYC).", "r²SCAN ΔSCF core-level binding energy from a ground state and a core-hole run (80 atoms, 5 k-points, spin-polarised): 2.2 min on 16 vCPUs (AMD EPYC).", "Together these used 21 vCPU-hours."]}}